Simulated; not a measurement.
{"formula": "Ba2TeSe", "space_group": "Pmmn", "property": "Seebeck coefficient against doping and temperature", "of": {"carriers": "holes"}, "method": {"name": "Boltzmann equation at a constant relaxation time, on r²SCAN's bands with spin–orbit coupling and without rVV10", "program": "The DFT code and BoltzTraP2 26.3.1", "known_error": "In our only tests with gaps over 1 eV in r²SCAN, on three oxides and TiCoSb, whose gaps reach 2.2 eV, it fell short of all 14 measured coefficients, typically by a third. Our checks add no k-points between the lines that a note describes, so a value can occasionally be off by several times what they show, above all where many bands cross near an edge, as in a supercell."}, "notes": ["Each mass is that of one parabolic band with as many holes and the same conductivity or Seebeck coefficient.", "The values without an axis are for grains of all orientations side by side.", "While one sign of carrier conducts, the coefficient depends on how the relaxation time changes with energy, and not on its length. The second set of values has scattering in proportion to the density of states, which in doped crystals missed measurements by more, nearly always falling short, and sometimes had the wrong sign.", "Doping only moves the Fermi level in the static crystal's bands, which is crude at 10²¹ per cm³. Phonon drag and polarons are left out, and whether the crystal can be so doped or so heated isn't calculated.", "The remaining notes are on the crystal's structure and ground state.", "The gap in r²SCAN+rVV10 is typically 20 to 30% too narrow, by our tests.", "With spin–orbit coupling a gap in r²SCAN+rVV10 is usually too narrow, so it needn't be nearer the real one than the gap without."], "values": {"net_doping_per_cm3": [1e+18, 1e+19, 1e+20, 1e+21], "seebeck_coefficient_microvolt_per_K": {"300 K": [466, 278, 143, 47], "600 K": [613, 417, 236, 94], "900 K": [686, 488, 296, 130]}, "seebeck_coefficient_with_scattering_by_density_of_states_microvolt_per_K": {"300 K": [367, 179, 52, 14], "600 K": [495, 300, 132, 35], "900 K": [576, 379, 194, 58]}, "seebeck_coefficient_by_axis_microvolt_per_K": {"a": {"300 K": [451, 264, 130, 51], "600 K": [600, 404, 228, 105], "900 K": [684, 487, 297, 142]}, "b": {"300 K": [474, 287, 153, 44], "600 K": [623, 427, 244, 89], "900 K": [689, 491, 298, 124]}, "c": {"300 K": [472, 284, 138, 50], "600 K": [608, 411, 229, 96], "900 K": [680, 482, 291, 127]}}, "conductivity_over_relaxation_time_1e18_per_ohm_m_s": {"300 K": [0.04, 0.39, 3.4, 26], "600 K": [0.033, 0.32, 3.1, 25], "900 K": [0.028, 0.28, 2.7, 22]}, "conductivity_over_relaxation_time_by_axis_1e18_per_ohm_m_s": {"a": {"300 K": [0.042, 0.4, 3.1, 21], "600 K": [0.029, 0.29, 2.7, 20], "900 K": [0.024, 0.24, 2.3, 19]}, "b": {"300 K": [0.056, 0.55, 5.0, 44], "600 K": [0.049, 0.49, 4.8, 40], "900 K": [0.043, 0.43, 4.2, 35]}, "c": {"300 K": [0.024, 0.23, 2.1, 14], "600 K": [0.019, 0.19, 1.8, 14], "900 K": [0.016, 0.16, 1.5, 12]}}, "undoped_seebeck_coefficient_microvolt_per_K": {"900 K": -473}, "undoped_seebeck_coefficient_with_scattering_by_density_of_states_microvolt_per_K": {"900 K": -613}, "undoped_seebeck_coefficient_by_axis_microvolt_per_K": {"a": {"900 K": -549}, "b": {"900 K": -255}, "c": {"900 K": -701}}, "undoped_conductivity_over_relaxation_time_1e18_per_ohm_m_s": {"900 K": 0.00012}, "undoped_conductivity_over_relaxation_time_by_axis_1e18_per_ohm_m_s": {"a": {"900 K": 0.00011}, "b": {"900 K": 0.00014}, "c": {"900 K": 9.8e-05}}, "undoped_carriers_of_each_sign_per_cm3": {"900 K": 1300000000000000.0}, "fermi_level_below_the_valence_band_top_eV": {"300 K": [-0.07, 0.0, 0.08, 0.26], "600 K": [-0.21, -0.09, 0.04, 0.24], "900 K": [-0.4, -0.22, -0.03, 0.21]}, "conductivity_mass_in_electron_masses": {"300 K": [0.7, 0.72, 0.82, 1.1], "600 K": [0.86, 0.87, 0.92, 1.1], "900 K": [1.0, 1.0, 1.0, 1.3]}, "seebeck_mass_in_electron_masses": {"300 K": [0.81, 0.86, 1.2, 1.6], "600 K": [1.3, 1.3, 1.4, 1.7], "900 K": [1.5, 1.5, 1.5, 1.7]}, "highest_power_factor_over_relaxation_time_1e10_W_per_m_K2_s": {"300 K": 8.8, "600 K": 24, "900 K": 39}, "doping_at_that_power_factor_per_cm3": {"300 K": 3e+20, "600 K": 5e+20, "900 K": 7e+20}, "seebeck_coefficient_at_that_power_factor_microvolt_per_K": {"300 K": 95, "600 K": 134, "900 K": 152}, "with_a_coefficient_of_at_least_100_microvolt_per_K": {"highest_power_factor_over_relaxation_time_1e10_W_per_m_K2_s": {"300 K": 8.8}, "doping_at_that_power_factor_per_cm3": {"300 K": 3e+20}, "seebeck_coefficient_at_that_power_factor_microvolt_per_K": {"300 K": 101}}, "gap_of_these_bands_eV": 1.81}, "structure": {"origin_choice": 2, "cell": {"a": 4.797, "b": 6.838, "c": 9.653}, "sites": [["Ba", "2a", 0.25, 0.25, 0.1131], ["Ba", "2a", 0.25, 0.25, 0.6384], ["Te", "2b", 0.25, 0.75, 0.6262], ["Se", "2b", 0.25, 0.75, 0.1215]], "relaxed_in": "r²SCAN+rVV10", "starting_structure": "a calculated one from the Open Quantum Materials Database"}, "ground_state": {"method": "r²SCAN+rVV10", "program": "dft", "energy_above_hull_meV_per_atom": 16, "magnetic_order": "none"}, "notes_on_the_results": {"notes": ["The bands have a gap of 1.81 eV, against a gap of 2.02 eV without spin–orbit coupling.", "Within 0.3 eV of their top, the valence bands have maxima at Γ (one valley) and at Γ (one valley, 0.09 eV lower).", "The sums count the calculated bands' states within 1.2 eV of the band edges, with BoltzTraP2's limit on the Fermi function's argument (fd._FD_XMAX) set to 60. For the second set, our script finds the mean squared velocity at each energy in bins of 0.005 meV, on up to eight randomly shifted k-meshes.", "BoltzTraP2 interpolated the bands from 534 k-points that symmetry leaves distinct, and misses further points near the edges by about 1 meV. The crystal's lattice planes lie up to 9.7 Å apart, so each k-point near a band edge was put on a line of 12 across the zone, at right angles to those planes. As a check, the sums were repeated with lines of half as many, and with a Fourier series that is smoother from one line to the next, each time with other random shifts. That changes the given tables of Seebeck coefficients and conductivities by 1% or less, with a coefficient's size taken as at least 86 μV/K and at most 500.", "The undoped values hang on the gap, and the coefficient above all on the assumption that electrons and holes have the same relaxation time. At 900 K they hold only for a perfect crystal, since a real one's defects can outnumber so few carriers. At 300 and 600 K so few carriers cross the gap that they aren't given.", "The highest power factor is sought among the dopings of 10¹⁷ to 10²¹ per cm³ that give the coefficient the carriers' own sign, and leave the Fermi level within 0.5 eV of the gap. At 300 K its coefficient is under 100 μV/K in size, so the carriers' own conduction of heat would leave a poor thermoelectric."]}, "run_times": {"this_property": ["r²SCAN single point, 2 runs (8 atoms): 16 s (36 k-points) and 23 s (120 k-points) on 4 vCPUs (Intel Xeon).", "r²SCAN single point with band energies, 2 runs (8 atoms, 36 k-points): 21 s (bands at 72 k-points) and 21 s (bands at 18 k-points) on 4 vCPUs (Intel Xeon).", "r²SCAN+SOC single point with band energies, 3 runs (8 atoms, 36 k-points): from 19 s (bands at 30 k-points) to 54 s (bands at 159 k-points) on 16 vCPUs (Intel Xeon), summing to 2.0 min.", "r²SCAN+SOC single point with band energies, 2 runs (8 atoms, 36 k-points): 6.9 min (bands at 139 k-points) and 9.4 min (bands at 138 k-points) on 4 vCPUs (Intel Xeon).", "BoltzTraP2, band interpolation and Boltzmann transport, 3 runs (8 atoms, 11 bands): from 10 s to 14 s (both of those: 534 irreducible k-points) on 4 vCPUs (AMD EPYC), summing to 37 s.", "BoltzTraP2, band interpolation and search for valleys (8 atoms, 11 bands, 263 irreducible k-points): 1 s on 4 vCPUs (AMD EPYC).", "Together these used 1.8 vCPU-hours."]}}